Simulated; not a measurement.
{"formula": "Y10RhAl3", "space_group": "P6_3/mmc", "property": "relaxed structure and formation energy", "method": {"name": "r²SCAN", "program": "dft", "known_error": "On alloys and other crystals with few anions or none in our tests, it missed measured formation enthalpies by 0.05 eV per atom and volumes by 1.5% on average. Its competing phases and elements may have used one too. Put on one zero, their energies agreed within 0.13 meV per atom in nine of ten, but about one magnetic run in fifty ended in another state."}, "notes": ["A learned potential took the relaxation's first steps, and DFT finished it. No distortion of lower symmetry was looked for, except any that an order of spins or orbitals brings, so the crystal may be unstable against one.", "The hull is built from a list of measured and predicted phases of these elements, in the same method. Most of those were relaxed by a learned potential and then loosely by DFT, which in a few left the potential's cell as it was.", "In our tests the cohesive energies of 22 transition metals missed by 0.4 eV per atom on average, and a compound carries its elements' errors in proportion.", "The states at the Fermi level are averaged over about 0.1 eV.", "A label such as Y1 counts that element's sites, in the structure's order.", "The formation energy is relative to hcp Y (ferromagnetic in r²SCAN, unlike the real metal; the moments lower it by about 40 meV per atom), fcc Rh and fcc Al.", "Our list of phases has no other structure of this formula, so none was compared."], "values": {"formation_energy_eV_per_atom": -0.37, "energy_above_hull_meV_per_atom": 2, "cohesive_energy_eV_per_atom": 4.47, "band_gap_eV": 0.0, "states_at_fermi_level_per_eV_per_atom": 0.89, "unenhanced_sommerfeld_coefficient_mJ_per_K2_per_mol_of_atoms": 2.1, "density_g_per_cm3": 4.61, "volume_Å3_per_atom": 27.6, "magnetic_order": "none", "dimensions_of_bonding": 3, "is_polar": false, "nearest_neighbours_Å": {"Y–Rh": 2.79, "Y–Al": 3.05}, "neighbours": {"Y1": "6 Al at 3.05 Å and 6 Y at 3.51 Å [icosahedron]", "Y2": "2 Al at 3.19 Å, 1 Rh at 3.49 Å and 10 Y (4 at 3.55, 2 at 3.61 and 4 at 3.64 Å)", "Y3": "1 Rh at 2.79 Å, 3 Al (1 at 3.36 and 2 at 3.51 Å) and 10 Y at 3.51 to 3.65 Å", "Rh": "9 Y (6 at 2.79 and 3 at 3.49 Å)", "Al": "10 Y at 3.05 to 3.51 Å and 2 Al at 3.28 Å [icosahedron]"}, "lowest_mixture_of_other_formulas": [{"formula": "Y14Rh3Al3", "space_group": "P4_2/nmc", "share_of_atoms": 0.476, "formation_energy_eV_per_atom": -0.479, "structure_is_by_analogy": true}, {"formula": "Y2Al", "space_group": "Pnma", "share_of_atoms": 0.429, "formation_energy_eV_per_atom": -0.336, "structure_is_from": "the Materials Project"}, {"formula": "Y", "share_of_atoms": 0.095}], "energy_above_that_mixture_meV_per_atom": 2}, "structure": {"cell": {"a": 9.647, "c": 9.589}, "sites": [["Y", "2a", 0, 0, 0], ["Y", "6h", 0.542, 0.084, 0.25], ["Y", "12k", 0.2072, 0.4144, 0.0599], ["Rh", "2c", "1/3", "2/3", 0.25], ["Al", "6h", 0.8867, 0.7734, 0.25]], "relaxed_in": "r²SCAN", "before_relaxation": {"source": "a calculated one from the Materials Cloud three-dimensional crystals database, as copied in the data set Massive Atomic Diversity", "space_group": "P6_3/mmc", "cell": {"a": 9.457, "c": 9.508}, "sites": [["Y", "2a", 0, 0, 0], ["Y", "6h", 0.5419, 0.0838, 0.25], ["Y", "12k", 0.2067, 0.4134, 0.0589], ["Rh", "2c", "1/3", "2/3", 0.25], ["Al", "6h", 0.888, 0.776, 0.25]]}}, "notes_on_the_results": {"notes": ["The relaxed crystal is itself among the listed phases, one from OQMD.", "No lower state came from starting with parallel or opposed spins."]}, "run_times": {"relaxation_and_ground_state": ["The learned potential PET-MAD, first guess at the structure, which DFT may not use (28 atoms): 17 s on 4 vCPUs (Intel Xeon).", "r²SCAN single point, 2 runs (28 atoms): 21 s (4×4×4 k-mesh, light settings) and 75 s (3×3×3 k-mesh, spin-polarised) on 4 vCPUs (AMD EPYC).", "r²SCAN single point, 22 runs: from 14 s (28 atoms, 150 k-points) to 2.8 min (28 atoms, 4×4×4 k-mesh, spin-polarised, light settings) on 16 vCPUs (AMD EPYC), summing to 16 min.", "r²SCAN relaxation (28 atoms, 4×4×4 k-mesh, 4 steps): 18 s on 16 vCPUs (AMD EPYC).", "r²SCAN single point with band energies (28 atoms, 4×4×4 k-mesh, bands at 56 k-points): 22 s on 16 vCPUs (AMD EPYC).", "Together these used 4.7 vCPU-hours."]}}